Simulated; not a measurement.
{"series": "Al(N(CH3)2)3* + NiCl2* → Al(N(CH3)2)3Cl* + NiCl*, on the clean faces of conductors", "what_changes": "the face", "about": "These values are gathered from the members' own records, and the series may have further members that aren't given here. A pair of members is compared in the methods that have both. The methods disagree on it if two put it in opposite orders, each by more than any stated margin, and it's otherwise too close to tell if one is within that margin. Signs are counted likewise. A percentage is null where the mean size is within the margin. Agreement between methods doesn't show that they're right.", "quantities": [{"quantity": "the reaction's energy, in eV", "methods_and_checks": ["Plane-wave PAW DFT. rev-vdW-DF2 made the structures and vibrations, from starts that learned potentials proposed, and r²SCAN+rVV10, optB88-vdW and RPBE are single points on those structures. optB88-vdW is close kin to rev-vdW-DF2, so their agreement shows little, and RPBE has no dispersion, so it binds large fragments too weakly. A star marks what is adsorbed. Each fragment is alone in its cell on a clean face, where a film that grows is crowded and rough. Energies are electronic, with no zero-point energy unless they say so. Against 9 binding energies of H, O and small molecules on Ru, Rh and Ir, derived from measurements, the mean absolute error was 0.33 eV (29% of the mean size) in rev-vdW-DF2, 0.49 (43%) in r²SCAN+rVV10, 0.33 (29%) in optB88-vdW and 0.29 (25%) in RPBE. In rev-vdW-DF2, all of them were too strong. RPBE's error is mostly that of NH₃ and two alkanes, which it binds too weakly or not at all. In rev-vdW-DF2, 7 differences between them of over 0.2 eV (0.61 on average) were 25% off, and 100% had the right sign. So rev-vdW-DF2 missed our pass mark (0.2 eV and 25%, with differences under 50% off and 85% right in sign). Trends between faces are barely tested. No measured case had a halogen, a precursor or a large ligand, or was on Mo or a compound. In all 26 whole reactions that were checked against tabulated enthalpies (of metal halides, carbonyls and RuO₄), all four methods put the way from the gaseous precursor to the film too far uphill, by a mean 1.6 to 1.9 eV a molecule (47% to 57% of the mean size). Their spread doesn't show this error, and how it's shared among the steps is unknown."], "members": [{"member": "NiAl(100)", "rev-vdW-DF2": 0.05, "r²SCAN+rVV10": 0.09, "optB88-vdW": 0.03, "RPBE": 0.37}, {"member": "NiAl(110)", "rev-vdW-DF2": 0.26, "r²SCAN+rVV10": 0.38, "optB88-vdW": 0.19, "RPBE": 0.57}, {"member": "Ni₂Al₃(10-11)", "rev-vdW-DF2": 0.11, "r²SCAN+rVV10": 0.12, "optB88-vdW": 0.12, "RPBE": 0.57}], "agreement": {"margin": 0.05, "all methods but RPBE": {"on_each_member's_sign": {"agree": 2, "disagree": 0, "too_close_to_tell": 1}, "on_each_pair's_order": {"agree": 2, "disagree": 0, "too_close_to_tell": 1}}, "all methods": {"on_each_member's_sign": {"agree": 2, "disagree": 0, "too_close_to_tell": 1}, "on_each_pair's_order": {"agree": 1, "disagree": 0, "too_close_to_tell": 2}}, "r²SCAN+rVV10 against rev-vdW-DF2": {"on_each_member's_sign": {"agree": 2, "disagree": 0, "too_close_to_tell": 1}, "on_each_pair's_order": {"agree": 2, "disagree": 0, "too_close_to_tell": 1}, "mean_difference": 0.0567, "mean_absolute_difference_as_percent_of_the_mean_size": 40.5, "mean_absolute_difference_in_changes_between_members_as_percent_of_their_mean_size": 52.4}, "optB88-vdW against rev-vdW-DF2": {"on_each_member's_sign": {"agree": 2, "disagree": 0, "too_close_to_tell": 1}, "on_each_pair's_order": {"agree": 3, "disagree": 0}, "mean_difference": -0.0267, "mean_absolute_difference_as_percent_of_the_mean_size": 23.8, "mean_absolute_difference_in_changes_between_members_as_percent_of_their_mean_size": 38.1}, "RPBE against rev-vdW-DF2": {"on_each_member's_sign": {"agree": 2, "disagree": 0, "too_close_to_tell": 1}, "on_each_pair's_order": {"agree": 2, "disagree": 0, "too_close_to_tell": 1}, "mean_difference": 0.363, "mean_absolute_difference_as_percent_of_the_mean_size": 259.5, "mean_absolute_difference_in_changes_between_members_as_percent_of_their_mean_size": 71.4}}}, {"quantity": "the barrier, as the rise from the reactants to the highest of them, the top and the products, in eV", "methods_and_checks": ["Plane-wave PAW DFT. rev-vdW-DF2 made the structures and vibrations, from starts that learned potentials proposed, and r²SCAN+rVV10, optB88-vdW and RPBE are single points on those structures. optB88-vdW is close kin to rev-vdW-DF2, so their agreement shows little, and RPBE has no dispersion, so it binds large fragments too weakly. A star marks what is adsorbed. Each fragment is alone in its cell on a clean face, where a film that grows is crowded and rough. Energies are electronic, with no zero-point energy unless they say so. Against 15 barriers of small molecules on Ru, Rh, Ir and NiAl, derived from measurements (three are those of functionals that match molecular beams, one of them RPBE), the mean absolute error was 0.41 eV (46% of the mean size) in rev-vdW-DF2, 0.50 (55%) in r²SCAN+rVV10, 0.35 (39%) in optB88-vdW and 0.16 (18%) in RPBE. On average rev-vdW-DF2 put the 7 from the gas 0.56 eV (77%) too low, the 5 splittings on the surface 0.29 eV (31%) too low and the 3 recombinations 0.28 eV (22%) too high. In rev-vdW-DF2, 29 differences between them of over 0.2 eV (0.87 on average) were 58% off, and 86% had the right sign. So rev-vdW-DF2 missed our pass mark (0.2 eV and 25%, with differences under 50% off and 85% right in sign). RPBE met it. Trends between faces are barely tested. No measured case had a halogen, a precursor or a large ligand, or was on Mo or a silicide. In all 26 whole reactions that were checked against tabulated enthalpies (of metal halides, carbonyls and RuO₄), all four methods put the way from the gaseous precursor to the film too far uphill, by a mean 1.6 to 1.9 eV a molecule (47% to 57% of the mean size). Their spread doesn't show this error, and how it's shared among the steps is unknown."], "members": [{"member": "NiAl(100)", "rev-vdW-DF2": 0.92, "r²SCAN+rVV10": 0.98, "optB88-vdW": 0.94, "RPBE": 1.15}, {"member": "NiAl(110)", "note": "On the lowest proposed path DFT couldn't converge this step's saddle, so the barrier is only an estimate, which may be too high or too low. ", "rev-vdW-DF2": 0.96, "r²SCAN+rVV10": 1.08, "optB88-vdW": 0.83, "RPBE": 1.01}, {"member": "Ni₂Al₃(10-11)", "rev-vdW-DF2": 1.15, "r²SCAN+rVV10": 1.26, "optB88-vdW": 1.17, "RPBE": 1.43}], "agreement": {"margin": 0.05, "all methods but RPBE": {"on_each_member's_sign": {"agree": 3, "disagree": 0}, "on_each_pair's_order": {"agree": 2, "disagree": 1}}, "all methods": {"on_each_member's_sign": {"agree": 3, "disagree": 0}, "on_each_pair's_order": {"agree": 2, "disagree": 1}}, "r²SCAN+rVV10 against rev-vdW-DF2": {"on_each_member's_sign": {"agree": 3, "disagree": 0}, "on_each_pair's_order": {"agree": 2, "disagree": 0, "too_close_to_tell": 1}, "mean_difference": 0.0967, "mean_absolute_difference_as_percent_of_the_mean_size": 9.6, "mean_absolute_difference_in_changes_between_members_as_percent_of_their_mean_size": 26.1}, "optB88-vdW against rev-vdW-DF2": {"on_each_member's_sign": {"agree": 3, "disagree": 0}, "on_each_pair's_order": {"agree": 2, "disagree": 0, "too_close_to_tell": 1}, "mean_difference": -0.03, "mean_absolute_difference_as_percent_of_the_mean_size": 5.6, "mean_absolute_difference_in_changes_between_members_as_percent_of_their_mean_size": 65.2}, "RPBE against rev-vdW-DF2": {"on_each_member's_sign": {"agree": 3, "disagree": 0}, "on_each_pair's_order": {"agree": 2, "disagree": 0, "too_close_to_tell": 1}, "mean_difference": 0.187, "mean_absolute_difference_as_percent_of_the_mean_size": 18.5, "mean_absolute_difference_in_changes_between_members_as_percent_of_their_mean_size": 100.0}}}]}